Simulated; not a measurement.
{"formula": "LiTlFe2Cl8", "space_group": "C2/m", "property": "relaxed structure and formation energy", "method": {"name": "r²SCAN+U+rVV10 (U = 2.5 eV on Fe)", "program": "our DFT code", "known_error": "On oxides and halides with a U in our tests, it missed measured formation enthalpies by 0.03 eV per atom and volumes by 2% on average. Its competing phases and elements may have used any of our builds. Put on one zero, their energies agreed within 0.13 meV per atom in nine of ten, but about one magnetic run in fifty ended in another state."}, "notes": ["A learned potential took the relaxation's first steps, and DFT finished it. No distortion of lower symmetry was looked for, except any that an order of spins or orbitals brings, so the crystal may be unstable against one.", "The values with spin–orbit coupling rest on a further run, with no atom moved and the spins started along c. All the others leave it out. In our tests on six compounds, our DFT code and VASP differed by 0.01 eV per atom on average in the coupling's effect on the formation energy.", "The hull is built from a list of measured and predicted phases of these elements, in the same method. Most of those were relaxed by a learned potential and then loosely by DFT, which in a few left the potential's cell as it was.", "The energies of the metals with a U, and of O₂, F₂ and Cl₂, each have a shift that is fitted to measured formation enthalpies.", "A label such as Cl1 counts that element's sites, in the structure's order.", "Through its 6 Cl, Li shares edges with 2 Tl, and corners with 6 Fe. Through its 6 Cl, Tl shares edges with 2 Li, and corners with 6 Fe. Through its 4 Cl, Fe shares corners with 3 Li and 3 Tl.", "The formation energy is relative to bcc Li, hcp Tl, Fe's fitted energy and Cl₂'s fitted energy.", "Our list of phases has no other structure of this formula, so none was compared.", "Its gap is called direct or indirect in the zone of the magnetic cell, which is twice as large as the crystal's primitive cell and folds its bands.", "In our tests on five chlorides and bromides, the gap in r²SCAN with a U was up to 1.5 eV too narrow.", "r²SCAN+U+rVV10 can choose the wrong magnetic order, or give one to a crystal that really has none."], "values": {"formation_energy_eV_per_atom": -1.225, "energy_above_hull_meV_per_atom": 29, "band_gap_eV": 2.5, "gap_is_direct": false, "least_direct_gap_eV": 2.54, "density_g_per_cm3": 3.16, "volume_Å3_per_atom": 26.56, "magnetic_order": "antiferromagnetic", "kind_of_order_is_decided_in_this_method": true, "net_moment_μB_per_formula_unit": 0.0, "formation_energy_with_spin_orbit_eV_per_atom": -1.209, "band_gap_with_spin_orbit_eV": 2.48, "dimensions_of_bonding": 3, "is_polar": false, "nearest_neighbours_Å": {"Fe–Cl": 2.19, "Li–Cl": 2.48, "Tl–Cl": 3.19}, "neighbours": {"Li": "6 Cl (2 at 2.48 and 4 at 2.59 Å) [LiCl₆ octahedron]", "Tl": "6 Cl (4 at 3.19 and 2 at 3.32 Å)", "Fe": "4 Cl (1 at 2.19, 1 at 2.20 and 2 at 2.23 Å) [FeCl₄ tetrahedron, angles 107 to 116°]", "Cl1": "1 Fe at 2.19 Å and 1 Li at 2.48 Å", "Cl2": "1 Fe at 2.20 Å and 1 Tl at 3.32 Å (Fe–Cl–Tl 131°)", "Cl3": "1 Fe at 2.23 Å, 1 Li at 2.59 Å and 1 Tl at 3.19 Å"}, "lowest_mixture_of_other_formulas": [{"formula": "FeCl3", "space_group": "R-3", "share_of_atoms": 0.5, "formation_energy_eV_per_atom": -1.054, "structure_is_from": "the Materials Project"}, {"formula": "LiTl2FeCl6", "space_group": "R-3m", "share_of_atoms": 0.417, "formation_energy_eV_per_atom": -1.332, "structure_is_from": "our own calculations"}, {"formula": "LiCl", "space_group": "Fm-3m", "share_of_atoms": 0.083, "formation_energy_eV_per_atom": -2.07, "structure_is_from": "the Materials Project"}], "energy_above_that_mixture_meV_per_atom": 29}, "structure": {"cell": {"a": 10.067, "b": 7.147, "c": 8.968, "beta": 98.89}, "sites": [["Li", "2a", 0, 0, 0], ["Tl", "2c", 0, 0, 0.5], ["Fe", "4i", 0.3955, 0, 0.2143], ["Cl", "4i", 0.2476, 0, 0.0073], ["Cl", "4i", 0.3142, 0, 0.4286], ["Cl", "8j", -0.0264, 0.2494, 0.7886]], "relaxed_in": "r²SCAN+U+rVV10 (U = 2.5 eV on Fe)", "before_relaxation": {"source": "a calculated one from the Alexandria database", "space_group": "C2/m", "cell": {"a": 10.758, "b": 7.294, "c": 9.281, "beta": 94.45}, "sites": [["Li", "2a", 0, 0, 0], ["Tl", "2c", 0, 0, 0.5], ["Fe", "4i", 0.3773, 0, 0.2165], ["Cl", "4i", 0.2393, 0, 0.03], ["Cl", "4i", 0.2971, 0, 0.4273], ["Cl", "8j", 0.0019, 0.2518, 0.7924]]}}, "notes_on_the_results": {"notes": ["Occupations of the d shells' natural orbitals, out of 1 for each spin, with U = 2.5 eV on Fe: Fe, majority 1.00 × 4, 0.99 and minority 0.24 × 2, 0.23, 0.13, 0.12."]}, "run_times": {"relaxation_and_ground_state": ["The learned potential PET-OMat, first guess at the structure, which DFT may not use (12 atoms): 9 s on 4 vCPUs (AMD EPYC).", "Our DFT code, r²SCAN+U+rVV10 single point, 6 runs (12 atoms): from 7 s (36 k-points, light settings) to 19 s (30 k-points, spin-polarised) on 4 vCPUs (Intel Xeon), summing to 70 s.", "Our DFT code, r²SCAN+U+rVV10 single point, 17 runs (spin-polarised, light settings): from 4 s (24 atoms, 16 k-points) to 21 s (24 atoms, 45 k-points) on 16 vCPUs, summing to 3.3 min.", "Our DFT code, r²SCAN+U+rVV10 relaxation, 5 runs (spin-polarised): from 7 s (12 atoms, 36 k-points, 2 steps) to 45 s (24 atoms, 72 k-points, 3 steps) on 16 vCPUs, summing to 90 s.", "Our DFT code, r²SCAN+U+rVV10 single point with band energies, 3 runs (24 atoms, spin-polarised): from 19 s (12 k-points, bands at 12 k-points) to 27 s (72 k-points, bands at 53 k-points) on 16 vCPUs, summing to 69 s.", "Our DFT code, r²SCAN+U+rVV10+SOC single point with band energies (24 atoms, 12 k-points, bands at 12 k-points): 43 s on 16 vCPUs (Intel Xeon).", "Together these used 1.9 vCPU-hours."]}}